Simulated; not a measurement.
{"formula": "Ba2Ag2Te3", "space_group": "C2/m", "property": "electric field gradients and quadrupole couplings", "method": {"name": "r²SCAN+rVV10", "program": "dft", "known_error": "In our tests on 74 crystals, 83 quadrupole couplings of various elements lay typically 10% from the measured ones, and within 25% four times in five, though small ones can be far off."}, "notes": ["The gradients are for atoms at rest. Vzz is the tensor's principal value of largest size. A coupling is the size of eQVzz/h, for the isotope's tabulated quadrupole moment Q (Stone, IAEA, INDC(NDS)-0833, 2021). A site's number counts its element's sites in the structure's order.", "Spin–orbit coupling is left out, which can move the gradients at and beside Te. In our tests it moved some heavy elements' by next to nothing, and Bi's in Bi₂Se₃ by over half.", "The remaining notes are on the crystal's structure and ground state.", "r²SCAN+rVV10 puts Cu's and Ag's filled d levels too high, so such a compound's gap is typically 0.6 to 1.1 eV too narrow, and can close.", "With spin–orbit coupling a gap in r²SCAN+rVV10 is usually too narrow, so it needn't be nearer the real one than the gap without."], "caution": "Some of these results are doubtful; see the notes after them.", "structure": {"cell": {"a": 17.204, "b": 4.632, "c": 13.593, "beta": 121.32}, "sites": [["Ag", "4i", 0.0344, 0, 0.3298], ["Ag", "4i", 0.4115, 0, 0.3265], ["Ba", "4i", 0.2612, 0, 0.6545], ["Ba", "4i", 0.4036, 0, 0.0472], ["Te", "4i", 0.0887, 0, 0.1617], ["Te", "4i", 0.1653, 0, 0.821], ["Te", "4i", 0.3921, 0, 0.5261]], "relaxed_in": "r²SCAN+rVV10", "starting_structure": "a calculated one from the Alexandria database"}, "values": {"sites": {"Ag1": {"Vzz_1e21_V_per_m2": -1.17, "asymmetry": 1.0}, "Ag2": {"Vzz_1e21_V_per_m2": 2.79, "asymmetry": 0.27}, "Ba1": {"Vzz_1e21_V_per_m2": -0.98, "asymmetry": 0.39, "Vzz_axis": "at 44° to its shortest bond (to Te)", "isotope": "137Ba", "quadrupole_coupling_size_MHz": 5.61, "highest_NQR_line_MHz": 2.87}, "Ba2": {"Vzz_1e21_V_per_m2": 1.72, "asymmetry": 0.7, "Vzz_axis": "at 74° to its shortest bond (to Te)", "isotope": "137Ba", "quadrupole_coupling_size_MHz": 9.84, "highest_NQR_line_MHz": 5.3}, "Te1": {"Vzz_1e21_V_per_m2": 16.1, "asymmetry": 0.52}, "Te2": {"Vzz_1e21_V_per_m2": -18.1, "asymmetry": 0.56}, "Te3": {"Vzz_1e21_V_per_m2": 11.9, "asymmetry": 0.58}}}, "ground_state": {"method": "r²SCAN+rVV10", "program": "dft", "energy_above_hull_meV_per_atom": 32, "magnetic_order": "none"}, "notes_on_the_results": {"notes": ["Where the asymmetry is near 1, Vzz's sign and axis say little."]}, "run_times": {"this_property": ["r²SCAN+rVV10 single point with electric field gradients (14 atoms, 108 k-points): 15 s on 16 vCPUs (AMD EPYC)."]}}